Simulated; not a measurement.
{"formula": "BiTaO4", "space_group": "Pnna", "property": "the electronic and static permittivities, Born charges and optical vibrations at Γ", "method": {"name": "the dielectric response, starting from the crystal as relaxed in r²SCANh", "program": "our DFT code", "run_in": "r²SCANh", "by_quantity": ["birefringence: r²SCANh, of the electrons alone, at long wavelengths; in size", "refractive index: r²SCANh, of the electrons alone, at long wavelengths"], "in_general": "Perturbation theory gives the electronic permittivity and, except in most magnets, the Born charges. Where it can't take the ground state's functional, another stands in. Harmonic vibrations give the ions' part. Against measurements, r²SCAN's electronic permittivity was typically 5% off (HSE06's 2%), at worst 31% high or 66% low, and the top frequency 3%. Across 120 crystals, r²SCAN's static permittivity was typically 4% off below 20, and 21% above. Our DFT code gives the electrons' response and force constants. A repeat uses VASP. Our own scripts take slopes where runs give only forces or Berry phases, impose symmetry and sum rules, find the modes, and apply Gonze and Lee's formulas.", "caveats": ["Our DFT code calculated the response to a field and the vibrations at Γ by perturbation theory in r²SCANh, for the relaxed crystal. The force constants come from a coarser k-mesh than usual, and are corrected by the change that r²SCAN shows between the two. The field's k-mesh was a little too coarse. So the response is corrected by two thirds of the change that r²SCAN shows from that mesh to a converged one, since HSE06's electronic permittivity changed by about that share in our tests."]}, "values": {"electronic_permittivity": 5.05, "static_permittivity": 53.8, "refractive_index": 2.248, "birefringence": 0.054, "lowest_optical_vibration_at_Γ_in_cm⁻¹": 30, "highest_vibration_at_Γ_without_the_longitudinal_shift_in_cm⁻¹": 918, "highest_vibration_at_Γ_with_the_longitudinal_shift_in_cm⁻¹": 918}, "structure": {"cell": {"a": 5.643, "b": 11.778, "c": 4.972}, "sites": [["Bi", "4c", 0.25, 0, 0.2201], ["Ta", "4d", 0.6364, 0.25, 0.25], ["O", "8e", 0.0848, 0.0977, 0.9128], ["O", "8e", 0.1438, 0.696, 0.0063]], "relaxed_in": "r²SCANh", "starting_structure": "a measured one from the Crystallography Open Database"}, "notes_on_the_results": {"notes": ["Our DFT code calculated the response to a field and the vibrations at Γ by perturbation theory in r²SCANh, for the relaxed crystal. The force constants come from a coarser k-mesh than usual, and are corrected by the change that r²SCAN shows between the two. The field's k-mesh was a little too coarse. So the response is corrected by two thirds of the change that r²SCAN shows from that mesh to a converged one, since HSE06's electronic permittivity changed by about that share in our tests. Uncorrected, its mean is 4.93.", "Electronic permittivity ε∞, with the ions held: 5.07 along a, 5.17 along b and 4.92 along c, with a mean of 5.05. Well below the gap and above the vibrations, the mean gives a refractive index of 2.248, and the birefringence is 0.054.", "Born charges in e, as means over directions: Bi +4.38 (principal values +3.85, +4.19 and +5.10), Ta +7.47, O1 −2.87 (principal values −4.62, −2.90 and −1.09), O2 −3.06 (principal values −5.51, −2.29 and −1.37).", "Static permittivity, with the ions free and the cell held: 28.3 along a, 104 along b and 29.5 along c, with a mean of 53.8. Of the 48.8 that the ions add to the mean, 13.2 comes from the vibration at 101 cm⁻¹ (kinetic energy 49% O, 33% Bi and 18% Ta) and 12.0 from that at 30 cm⁻¹ (68% Bi and 30% O). The polar vibrations' mean frequency, weighted by what each adds and taken over inverse squares, is 57 cm⁻¹.", "Optical vibrations at Γ, without the longitudinal shift, run from 30 to 918 cm⁻¹, and number 69. The lowest one's kinetic energy is 68% Bi and 30% O, and the highest one's 99% O. With the field that a long polar wave brings, the polar vibrations reach 781 cm⁻¹ at most, so the highest frequency is still the 918 of one that isn't polar."]}, "run_times": {"this_calculation": ["Our DFT code, r²SCANh DFPT Γ-point phonons with their ground state (24 atoms, 18 k-points): 45 min on 16 vCPUs (Intel Xeon).", "Our DFT code, r²SCAN DFPT Γ-point phonons with their ground state, 2 runs (24 atoms): 3.6 min (18 k-points) and 11 min (24 k-points) on 16 vCPUs.", "Our DFT code, r²SCANh single point (24 atoms, 8 k-points): 74 s on 16 vCPUs (AMD EPYC).", "Our DFT code, r²SCANh DFPT permittivity and Born charges with their ground state (24 atoms, 8 k-points): 12 min on 16 vCPUs (Intel Xeon).", "Our DFT code, r²SCAN DFPT permittivity and Born charges with their ground state (24 atoms, 8 k-points): 2.8 min on 4 vCPUs (Intel Xeon).", "Our DFT code, r²SCAN DFPT permittivity and Born charges with their ground state (24 atoms, 24 k-points, 6×6×6 k-mesh for the field's response in a reduced basis): 5.0 min on 16 vCPUs (AMD EPYC).", "Together these used 21 vCPU-hours."]}}